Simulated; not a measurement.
{"formula": "Cs8HBr4Cl3", "space_group": "R-3m", "property": "effective masses", "method": {"name": "r²SCAN+rVV10 without spin–orbit coupling or phonons, as the bare bands' conductivity masses, averaged over each edge's carriers at 300 K", "program": "The DFT code and BoltzTraP2 26.3.1", "known_error": "We have no test on bands as narrow as its holes', whose masses depend strongly on the functional, and whose real carriers often hop as small polarons, while in our tests the electrons' masses of 12 semiconductors were 8% off HSE06's."}, "notes": ["A carrier's mass is the harmonic mean over directions.", "The distance to the next band is the least at one k-point, among the states within 0.1 eV of the edge.", "A density-of-states mass gives the effective density of states at 300 K, and can lie under the conductivity mass where a band isn't parabolic.", "The calculated cell is nearly 4 copies of a smaller one. That folds the bands, so the next band can be the same one, brought from another wavevector.", "The remaining notes are on the crystal's structure and ground state.", "The gap in r²SCAN+rVV10 is typically 20 to 30% too narrow, by our tests."], "structure": {"cell": {"a": 9.925, "c": 24.341}, "sites": [["Cs", "6c", 0, 0, 0.2543], ["Cs", "18h", 0.1626, 0.8374, 0.0772], ["H", "3a", 0, 0, 0], ["Br", "3b", 0, 0, 0.5], ["Br", "9d", 0.5, 0, 0.5], ["Cl", "9e", 0.5, 0, 0]], "relaxed_in": "r²SCAN+rVV10", "starting_structure": "a calculated one from the Alexandria database"}, "values": {"electron_mass_mₑ": 0.58, "electron_masses_by_direction_mₑ": {"in the ab plane": 0.58, "along c": 0.57}, "electron_density_of_states_mass_mₑ": 0.56, "effective_density_of_conduction_states_at_300_K_per_cm3": 1e+19, "distance_to_the_next_conduction_band_eV": 0.11, "hole_mass_mₑ": 16, "hole_masses_by_direction_mₑ": {"in the ab plane": 16, "along c": 15}, "hole_density_of_states_mass_mₑ": 9.9, "effective_density_of_valence_states_at_300_K_per_cm3": 7.8e+20, "distance_to_the_next_valence_band_eV": 1.72}, "ground_state": {"method": "r²SCAN+rVV10", "program": "dft", "energy_above_hull_meV_per_atom": 45, "magnetic_order": "none"}, "run_times": {"this_property": ["r²SCAN+rVV10 single point with band energies, 5 runs (16 atoms, 16 k-points): from 8 s (bands at 16 k-points) to 52 s (bands at 320 k-points) on 16 vCPUs, summing to 2.0 min.", "BoltzTraP2, band interpolation and Boltzmann transport (16 atoms, 5 bands, 107 irreducible k-points): 3 s on 4 vCPUs (AMD EPYC).", "Together these used 32 vCPU-minutes."]}}